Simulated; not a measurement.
{"series": "Loss of CO from MCp(C2Me2)(CO) as a neutral molecule, in the gas", "what_changes": "the central atom, M", "about": "These values are gathered from the members' own records, and the series may have further members that aren't given here. A pair of members is compared in the methods that have both. The methods disagree on it if two put it in opposite orders, each by more than any stated margin, and it's otherwise too close to tell if one is within that margin. Signs are counted likewise. A percentage is null where the mean size is within the margin. Agreement between methods doesn't show that they're right.", "quantities": [{"quantity": "the reaction's enthalpy at 298 K, in kJ/mol", "methods_and_checks": ["Single points, in Gaussian bases, on PBE0-D3(BJ) structures, with shared vibrational and spin–orbit terms. CCSD(T) is in a triple-zeta basis, with MP2's correction to quadruple zeta. A member may never have been made. The check that follows covers only the members that are marked as within it. On 25 measured binding enthalpies of neutral ligands (mostly CO on transition metals, and amines and ethers on group 13), ωB97M-V is off by a mean of 13 kJ/mol (12%), and misses the marks that were set beforehand."], "members": [{"member": "CoCp(C2Me2)(CO)", "note": "It's within the check. ωB97M-V's reaction energy is 64 kJ/mol below CCSD(T)'s 128 (both electronic), so the main value is unsure. The methods disagree on the spin of CoCp(C2Me2): the broken-symmetry singlet (a mixture of spins, with ⟨S²⟩ = 0.42 in ωB97M-V) is lower in r²SCAN-D4 and ωB97M(2). Every value is for the triplet. Its own record has more doubts. ", "ωB97M-V": 58.4, "PBE0-D3(BJ)": 83.3, "r²SCAN-D4": 144.4, "ωB97M(2)": 255.2, "CCSD(T)": 122.1}, {"member": "RhCp(C2Me2)(CO)", "ωB97M-V": 112.7, "PBE0-D3(BJ)": 135.9, "r²SCAN-D4": 149.0, "ωB97M(2)": 122.3, "CCSD(T)": 118.2}, {"member": "IrCp(C2Me2)(CO)", "ωB97M-V": 96.3, "PBE0-D3(BJ)": 125.0, "r²SCAN-D4": 136.8, "ωB97M(2)": 107.0, "CCSD(T)": 102.4}], "agreement": {"margin": 4.0, "all methods": {"on_each_member's_sign": {"agree": 3, "disagree": 0}, "on_each_pair's_order": {"agree": 1, "disagree": 2}}, "PBE0-D3(BJ) against ωB97M-V": {"on_each_member's_sign": {"agree": 3, "disagree": 0}, "on_each_pair's_order": {"agree": 3, "disagree": 0}, "mean_difference": 25.6, "mean_absolute_difference_as_percent_of_the_mean_size": 28.7, "mean_absolute_difference_in_changes_between_members_as_percent_of_their_mean_size": 10.1}, "r²SCAN-D4 against ωB97M-V": {"on_each_member's_sign": {"agree": 3, "disagree": 0}, "on_each_pair's_order": {"agree": 2, "disagree": 1}, "mean_difference": 54.3, "mean_absolute_difference_as_percent_of_the_mean_size": 60.9, "mean_absolute_difference_in_changes_between_members_as_percent_of_their_mean_size": 91.5}, "ωB97M(2) against ωB97M-V": {"on_each_member's_sign": {"agree": 3, "disagree": 0}, "on_each_pair's_order": {"agree": 1, "disagree": 2}, "mean_difference": 72.4, "mean_absolute_difference_as_percent_of_the_mean_size": 81.2, "mean_absolute_difference_in_changes_between_members_as_percent_of_their_mean_size": 344.8}, "CCSD(T) against ωB97M-V": {"on_each_member's_sign": {"agree": 3, "disagree": 0}, "on_each_pair's_order": {"agree": 1, "disagree": 1, "too_close_to_tell": 1}, "mean_difference": 25.1, "mean_absolute_difference_as_percent_of_the_mean_size": 28.2, "mean_absolute_difference_in_changes_between_members_as_percent_of_their_mean_size": 107.2}}}, {"quantity": "the length of the bond that breaks, in Å", "methods_and_checks": ["Relaxed in PBE0-D3(BJ), in the DFT code. On 33 measured gas-phase bond lengths, PBE0-D3(BJ) is off by a mean of 0.009 Å (0.5%), and passes the marks that were set beforehand."], "members": [{"member": "CoCp(C2Me2)(CO)", "PBE0-D3(BJ)": 1.717}, {"member": "RhCp(C2Me2)(CO)", "PBE0-D3(BJ)": 1.816}, {"member": "IrCp(C2Me2)(CO)", "PBE0-D3(BJ)": 1.809}]}]}